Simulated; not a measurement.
{"formula": "LiGa2NbO6", "space_group": "C2/c", "property": "Bader charges", "method": {"name": "r²SCAN, with Bader's analysis of the density", "program": "our DFT code", "known_error": "In our tests on over 100 crystals, our DFT code's and VASP's mean charges of an element differed by 0.01 e in the median, and by about 0.3 e at most, in perchlorates, where our DFT code's match a calculation with all the electrons."}, "notes": ["Sites are numbered by element in the order of the structure's list, and are given only where an element's atoms differ by 0.05 e or more.", "A Bader charge is not an oxidation state: in a salt it's usually smaller, and in an alloy it also counts how the atoms share the space.", "Our own script averages the atoms' charges, and gives any maximum of the density on a bond between two like atoms of a non-metal or metalloid to those atoms.", "The remaining notes are on the crystal's structure and ground state.", "In a wide-gap oxide of Ti, V, Nb, Ta, Mo or W, the gap in r²SCAN is typically 0 to 15% below the measured edge of absorption, by our tests."], "values": {"mean_charges_e": {"Li": 0.91, "Ga": 1.96, "Nb": 2.9, "O": -1.29}, "charges_of_unlike_sites_e": {"O1": -1.25, "O2": -1.29, "O3": -1.32}, "mean_basin_volumes_Å3": {"Li": 3.1, "Ga": 8.6, "Nb": 9.0, "O": 13.9}}, "structure": {"cell": {"a": 9.64, "b": 9.098, "c": 5.225, "beta": 99.73}, "sites": [["Li", "4e", 0, 0.0954, 0.25], ["Ga", "8f", 0.1871, 0.4115, 0.3097], ["Nb", "4e", 0, 0.755, 0.25], ["O", "8f", 0.1061, 0.2672, 0.0938], ["O", "8f", 0.1187, 0.0995, 0.6309], ["O", "8f", 0.1331, 0.4152, 0.633]], "relaxed_in": "r²SCAN", "starting_structure": "a calculated one from the Alexandria database"}, "ground_state": {"method": "r²SCAN", "program": "our DFT code", "energy_above_hull_meV_per_atom": 48, "magnetic_order": "none"}, "run_times": {"this_property": ["Our DFT code, r²SCAN single point with Bader charges (20 atoms, 196 k-points): 21 s on 16 vCPUs (Intel Xeon)."]}}